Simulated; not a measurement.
{"material": "amorphous SiO₂/largely crystalline HfO₂ with an oxide layer of 75% Nb and 25% Ta", "family": "dipole layers between amorphous silica and largely crystalline hafnia", "design": {"dopant": "Ta", "codopant": "Nb", "share": 75}, "added_cations_1e14_per_cm2": {"Nb": 5.44, "Ta": 1.81}, "method": "Learned potentials made this structure. NEP89 quenched the two films, and PET-MAD relaxed them, and then, with every mass set to 25 u, melted the middle of the stack at 5000 K, held it at 3200 K for 4.5 ps, cooled it to 1400 K in 9 ps and then to 100 K, and relaxed it. r²SCAN at 500 eV (PAW, Γ point, dipole correction) then relaxed it for up to 12 steps, towards 0.12 eV/Å. Atoms tagged 0 stayed where the potentials put them, and those tagged 2 moved as one body. The undoped stacks' and crystalline oxides' values were calculated beforehand in the DFT code, with the same PAW files. A threshold shift is the vacuum step of a blank, which is the same stack with a layer of HfO₂, less this stack's.", "check_against_measurements": "This method missed its check: for six elements, differences between mean shifts were 0.32 V off, where 0.25 was allowed and predicting no change gives 0.44. That supports a large change's direction, and not its size. The other quantities are unchecked. No measured shift was compared for Nb.", "limits": "There is no silicon channel, gate metal or fixed charge, and the layer was put at the interface by hand. The potentials have no explicit long-range electrostatics. PET-MAD's energies favour large dipoles more than r²SCAN's do, so it probably exaggerates differences between layers. The slab's free faces can set its gap. The melt's height is fixed by an assumed volume for each oxide, which the added thickness mostly repeats.", "note": "This is one small glass. Its step scatters from glass to glass by 0.6 to 1.2 V, depending on the layer, so only the mean of many is a prediction. A state's shares are as the DFT code divides it among the atoms, and another division would give other shares.", "zero_of_the_shifts": "The blank only adds HfO₂ to HfO₂, which should shift nothing, yet its vacuum step lies 0.26 ± 0.05 V from that of the stack with no layer, for an unknown cause. So the zero of these shifts is unsure by about that much, and those from the blank were mostly more negative than the measured ones.", "threshold_shift_of_all_cells_V": {"mean": -0.292, "standard_error": 0.065, "cells": 128, "mean_from_the_stack_with_no_layer": -0.027}, "r2SCAN": {"vacuum_step_hafnia_less_silica_eV": -1.479, "slab_gap_eV": 3.444, "highest_filled_state_shares": {"O": 0.95, "Si": 0.0, "Hf": 0.04, "Nb": 0.01, "Ta": 0.0}, "lowest_empty_state_shares": {"O": 0.32, "Si": 0.0, "Hf": 0.07, "Nb": 0.61, "Ta": 0.0}, "threshold_shift_V": 0.113, "largest_force_left_eV_per_angstrom": 0.106, "dopants": {"Nb": {"effective_coordination_number": 4.95, "oxygen_bond_angstrom": 1.951, "share_of_its_oxygens_on_Si": 0.03, "share_of_its_oxygens_on_Hf": 0.73}, "Ta": {"effective_coordination_number": 4.44, "oxygen_bond_angstrom": 1.889, "share_of_its_oxygens_on_Si": 0.56, "share_of_its_oxygens_on_Hf": 0.11}}, "Si_O_Si_bridges": 45, "oxygens_on_one_Si": 6, "O_O_bonds": 0}, "structure_from_the_learned_potentials": {"cell_angstrom": [10.5, 10.5, 30.0], "elements": "O O O O O Si Si O Si Si Si Si O O O O O O Si O O O Si O Si Si O Si Si O O O O O O Si O O O O Si O O O O Si Si Si O O O Si Si Si O O O O O O O Si O O O Si O O Si Si O O Hf O O O Hf Hf O O O O Hf O O Hf O O Hf O Hf O O O Hf O O O O O Hf Hf O O O O O O O Hf O O O O O O O Hf Hf Hf Hf O O O O O Hf O O Hf Hf O O Hf Hf O O Hf Hf O Hf Hf O O O O O O Nb O Nb O O O Ta Nb O O O Nb O O Nb O O O O Nb O O O Ta", "tags": "0001110111010010110000111011001110100011000101001010110000100111100011111221121121211121112222111222211222222112111211222111222222121121121112211111111111111111111111111111", "positions_angstrom": [[0.65, 7.372, 8.714], [7.923, 1.244, 8.942], [8.606, 9.774, 5.929], [0.01, 2.277, 13.032], [2.83, 9.822, 10.993], [6.829, 5.537, 9.79], [7.054, 9.508, 6.372], [5.673, 8.765, 15.217], [8.213, 2.869, 9.371], [3.726, 4.04, 12.618], [3.577, 5.791, 7.304], [3.195, 9.813, 12.579], [9.646, 9.429, 8.237], [1.666, 3.479, 5.377], [9.045, 7.841, 10.34], [0.365, 2.667, 7.476], [9.99, 4.774, 12.508], [5.014, 1.408, 19.122], [6.63, 6.561, 7.107], [2.725, 1.775, 6.999], [2.504, 6.864, 6.705], [7.392, 6.573, 8.552], [1.565, 1.813, 12.758], [1.49, 1.534, 11.174], [6.542, 2.588, 13.113], [6.426, 0.661, 8.68], [5.599, 0.384, 10.042], [9.446, 3.27, 12.235], [10.016, 9.482, 6.669], [9.395, 3.806, 5.605], [9.329, 2.874, 10.605], [7.213, 6.188, 11.223], [4.739, 10.28, 12.584], [0.58, 0.2, 6.486], [6.726, 1.317, 12.152], [1.262, 1.297, 7.489], [8.175, 3.65, 7.918], [7.003, 2.709, 5.678], [7.151, 3.948, 10.008], [3.365, 4.224, 11.04], [0.353, 3.848, 6.329], [1.536, 0.612, 8.917], [5.041, 6.431, 7.396], [2.614, 2.992, 13.191], [3.737, 4.37, 6.559], [2.954, 6.825, 12.528], [5.783, 1.675, 5.988], [3.136, 2.977, 5.994], [7.967, 3.297, 12.9], [4.432, 2.27, 5.261], [2.186, 0.384, 13.344], [7.929, 3.869, 6.331], [3.712, 5.513, 10.126], [1.546, 0.113, 10.411], [6.676, 9.743, 7.945], [6.801, 7.912, 6.202], [5.627, 1.62, 7.622], [6.175, 0.134, 5.546], [9.76, 1.897, 17.216], [0.434, 5.36, 6.946], [0.163, 8.031, 6.252], [10.194, 8.498, 9.45], [0.375, 9.509, 10.531], [5.245, 3.495, 12.758], [3.657, 5.541, 13.29], [0.928, 6.899, 7.158], [2.892, 5.455, 8.736], [7.207, 5.324, 6.22], [5.986, 0.017, 11.585], [0.085, 6.107, 13.207], [3.503, 6.863, 11.0], [1.412, 6.44, 12.382], [8.708, 0.103, 17.407], [1.52, 0.208, 22.727], [10.264, 8.313, 24.737], [6.535, 6.724, 21.026], [6.86, 7.88, 19.369], [3.267, 1.625, 23.21], [3.276, 6.659, 21.015], [10.19, 1.404, 21.068], [6.768, 0.255, 24.681], [5.075, 3.953, 19.122], [10.265, 6.873, 23.213], [2.54, 4.34, 18.72], [8.52, 6.54, 19.223], [6.73, 2.704, 19.494], [5.015, 7.988, 22.923], [4.659, 6.43, 18.924], [1.393, 0.076, 20.531], [3.338, 8.316, 17.474], [5.016, 9.461, 24.312], [8.527, 5.46, 22.727], [3.266, 0.256, 24.683], [8.513, 7.986, 22.925], [3.386, 2.684, 19.515], [3.257, 1.317, 21.077], [6.217, 2.092, 14.641], [6.762, 8.314, 24.739], [5.016, 2.739, 22.92], [6.768, 5.504, 24.682], [5.016, 4.211, 24.31], [8.779, 5.08, 20.568], [6.816, 2.91, 17.396], [10.269, 5.504, 24.687], [3.266, 5.506, 24.685], [3.267, 8.316, 24.737], [8.527, 0.208, 22.727], [1.518, 5.458, 22.728], [10.268, 0.254, 24.685], [10.315, 7.84, 19.351], [8.527, 3.766, 18.925], [8.516, 2.737, 22.925], [10.369, 6.478, 21.004], [1.561, 6.62, 19.012], [0.082, 7.69, 17.25], [1.516, 7.986, 22.926], [1.524, 9.039, 19.178], [5.029, 5.314, 20.678], [3.265, 6.876, 23.212], [6.764, 6.875, 23.213], [1.516, 9.461, 24.312], [8.208, 1.297, 19.158], [1.559, 1.815, 19.199], [6.888, 4.202, 20.852], [5.021, 0.212, 22.726], [10.268, 3.064, 24.734], [8.517, 9.46, 24.312], [6.764, 3.065, 24.736], [1.519, 2.736, 22.923], [1.519, 4.21, 24.312], [8.661, 10.414, 20.648], [3.268, 3.064, 24.736], [8.521, 9.061, 18.875], [1.698, 5.195, 20.494], [6.765, 1.627, 23.211], [10.248, 9.184, 20.969], [6.682, 0.311, 17.089], [8.52, 4.21, 24.311], [5.065, 0.008, 20.643], [6.681, 1.413, 21.128], [5.0, 9.315, 16.96], [10.268, 1.623, 23.21], [5.017, 5.461, 22.726], [3.34, 4.019, 21.068], [5.953, 5.251, 16.766], [5.247, 5.506, 9.715], [10.223, 4.86, 17.289], [4.187, 3.179, 16.808], [10.13, 2.266, 19.002], [8.469, 3.742, 15.46], [8.1, 4.598, 16.865], [5.059, 9.038, 19.131], [10.249, 0.234, 18.949], [7.024, 9.275, 11.62], [0.862, 6.138, 16.648], [3.176, 8.014, 19.319], [7.204, 7.434, 13.684], [2.799, 5.814, 16.509], [0.466, 6.03, 14.799], [7.388, 7.963, 15.499], [8.605, 9.362, 15.799], [3.266, 9.383, 20.745], [5.55, 1.86, 16.369], [4.212, 0.561, 16.378], [6.578, 7.963, 17.363], [6.872, 9.394, 20.774], [3.108, 8.301, 13.189], [4.263, 5.02, 17.433], [0.05, 3.966, 20.277], [9.617, 7.37, 12.951], [8.236, 6.357, 16.092], [8.011, 7.687, 11.965]]}, "structure_after_r2SCAN": {"cell_angstrom": [10.5, 10.5, 30.0], "elements": "O O O O O Si Si O Si Si Si Si O O O O O O Si O O O Si O Si Si O Si Si O O O O O O Si O O O O Si O O O O Si Si Si O O O Si Si Si O O O O O O O Si O O O Si O O Si Si O O Hf O O O Hf Hf O O O O Hf O O Hf O O Hf O Hf O O O Hf O O O O O Hf Hf O O O O O O O Hf O O O O O O O Hf Hf Hf Hf O O O O O Hf O O Hf Hf O O Hf Hf O O Hf Hf O Hf Hf O O O O O O Nb O Nb O O O Ta Nb O O O Nb O O Nb O O O O Nb O O O Ta", "tags": "0001110111010010110000111011001110100011000101001010110000100111100011111221121121211121112222111222211222222112111211222111222222121121121112211111111111111111111111111111", "positions_angstrom": [[0.65, 7.372, 8.714], [7.923, 1.244, 8.942], [8.606, 9.774, 5.929], [0.017, 2.319, 13.04], [2.842, 9.855, 10.994], [6.821, 5.542, 9.792], [7.054, 9.508, 6.372], [5.449, 8.694, 15.184], [8.211, 2.87, 9.368], [3.723, 4.072, 12.6], [3.577, 5.791, 7.304], [3.204, 9.849, 12.579], [9.646, 9.429, 8.237], [1.666, 3.479, 5.377], [9.032, 7.854, 10.326], [0.365, 2.667, 7.476], [9.996, 4.801, 12.428], [4.79, 1.458, 19.06], [6.63, 6.561, 7.107], [2.725, 1.775, 6.999], [2.504, 6.864, 6.705], [7.392, 6.573, 8.552], [1.566, 1.84, 12.758], [1.471, 1.54, 11.179], [6.53, 2.645, 13.099], [6.426, 0.661, 8.68], [5.596, 0.415, 10.045], [9.447, 3.29, 12.216], [10.016, 9.482, 6.669], [9.395, 3.806, 5.605], [9.328, 2.864, 10.6], [7.18, 6.209, 11.224], [4.74, 10.342, 12.586], [0.58, 0.2, 6.486], [6.735, 1.358, 12.16], [1.262, 1.297, 7.489], [8.175, 3.65, 7.918], [7.003, 2.709, 5.678], [7.162, 3.958, 10.014], [3.32, 4.248, 11.037], [0.353, 3.848, 6.329], [1.536, 0.612, 8.917], [5.041, 6.431, 7.396], [2.629, 3.011, 13.185], [3.737, 4.37, 6.559], [2.955, 6.855, 12.534], [5.783, 1.675, 5.988], [3.136, 2.977, 5.994], [7.973, 3.332, 12.896], [4.432, 2.27, 5.261], [2.189, 0.413, 13.346], [7.929, 3.869, 6.331], [3.702, 5.525, 10.125], [1.545, 0.121, 10.413], [6.676, 9.743, 7.945], [6.801, 7.912, 6.202], [5.627, 1.62, 7.622], [6.175, 0.134, 5.546], [9.519, 1.966, 17.175], [0.434, 5.36, 6.946], [0.163, 8.031, 6.252], [10.196, 8.5, 9.448], [0.392, 9.499, 10.532], [5.25, 3.55, 12.688], [3.666, 5.568, 13.283], [0.928, 6.899, 7.158], [2.892, 5.455, 8.736], [7.207, 5.324, 6.22], [5.99, 0.064, 11.588], [0.04, 6.12, 13.194], [3.48, 6.875, 10.996], [1.405, 6.496, 12.458], [8.479, 0.16, 17.364], [1.285, 0.304, 22.681], [10.029, 8.409, 24.691], [6.284, 6.814, 20.983], [6.649, 7.969, 19.342], [3.032, 1.72, 23.164], [3.052, 6.745, 20.968], [9.955, 1.496, 21.017], [6.534, 0.35, 24.635], [4.855, 4.019, 19.088], [10.03, 6.969, 23.167], [2.29, 4.41, 18.68], [8.285, 6.604, 19.202], [6.502, 2.771, 19.458], [4.781, 8.083, 22.877], [4.413, 6.474, 18.872], [1.171, 0.15, 20.482], [3.121, 8.37, 17.42], [4.782, 9.557, 24.266], [8.293, 5.555, 22.681], [3.032, 0.351, 24.637], [8.278, 8.081, 22.879], [3.158, 2.752, 19.44], [3.031, 1.399, 21.017], [6.12, 2.176, 14.621], [6.528, 8.409, 24.694], [4.781, 2.835, 22.874], [6.533, 5.6, 24.636], [4.782, 4.306, 24.264], [8.557, 5.154, 20.54], [6.616, 2.964, 17.352], [10.034, 5.6, 24.641], [3.032, 5.602, 24.639], [3.032, 8.411, 24.691], [8.293, 0.303, 22.681], [1.284, 5.554, 22.682], [10.034, 0.349, 24.639], [10.102, 7.904, 19.306], [8.305, 3.81, 18.921], [8.282, 2.832, 22.879], [10.151, 6.558, 20.961], [1.35, 6.695, 18.977], [-0.145, 7.681, 17.215], [1.281, 8.082, 22.88], [1.295, 9.124, 19.111], [4.799, 5.386, 20.636], [3.03, 6.971, 23.166], [6.529, 6.97, 23.167], [1.282, 9.556, 24.266], [7.966, 1.349, 19.11], [1.335, 1.882, 19.14], [6.662, 4.289, 20.807], [4.786, 0.308, 22.68], [10.034, 3.159, 24.688], [8.282, 9.555, 24.266], [6.53, 3.161, 24.69], [1.284, 2.832, 22.877], [1.284, 4.305, 24.266], [8.448, 10.492, 20.608], [3.034, 3.16, 24.69], [8.321, 9.135, 18.836], [1.475, 5.263, 20.46], [6.531, 1.722, 23.165], [10.036, 9.264, 20.922], [6.454, 0.371, 17.042], [8.285, 4.306, 24.265], [4.835, 0.084, 20.596], [6.432, 1.508, 21.086], [4.792, 9.347, 16.894], [10.033, 1.719, 23.164], [4.783, 5.556, 22.68], [3.113, 4.088, 21.011], [5.712, 5.283, 16.679], [5.238, 5.49, 9.722], [10.009, 4.843, 17.292], [3.962, 3.18, 16.842], [9.907, 2.336, 18.952], [8.284, 3.793, 15.417], [7.896, 4.594, 16.841], [4.824, 9.099, 19.098], [10.03, 0.319, 18.914], [7.022, 9.322, 11.611], [0.658, 6.126, 16.658], [2.949, 8.089, 19.271], [7.136, 7.495, 13.655], [2.599, 5.842, 16.456], [0.299, 5.98, 14.801], [7.201, 7.97, 15.486], [8.386, 9.392, 15.79], [3.029, 9.457, 20.699], [5.343, 1.907, 16.31], [4.037, 0.588, 16.23], [6.372, 8.028, 17.356], [6.651, 9.488, 20.73], [3.134, 8.336, 13.177], [4.054, 5.066, 17.392], [-0.172, 4.044, 20.254], [9.575, 7.383, 12.94], [8.02, 6.374, 16.111], [7.985, 7.713, 11.942]]}, "run_times": ["melt and quench of 2 cells with the learned potential PET-MAD, 64 runs (172 atoms): 2,526 to 6,703 s each on 4 vCPUs (AMD EPYC, Intel Xeon).", "r²SCAN relaxation, 128 runs (172 atoms): 105 to 1,336 s each on 16 vCPUs (AMD EPYC, Intel Xeon).", "HSE06 single point, 4 runs (172 atoms): 536 to 884 s each on 16 vCPUs (AMD EPYC)."]}